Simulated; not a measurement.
{"formula": "Ba2LaRuO6", "space_group": "C2/m", "property": "magnetic ground state among collinear orders", "method": {"name": "r²SCAN", "program": "dft", "known_error": "On insulators without a U in our tests, it told rightly whether a magnet has a net moment or is an antiferromagnet in 124 of 135, missed measured ordered moments by 0.4 μB on average, and gave an order to 9 of 22 that really have none."}, "notes": ["The moments are spins alone, and a site's is that within a sphere whose radius is about 0.4 of its atom's shortest bond. That holds only a third to three quarters of a 4d or 5d ion's spin.", "A label such as O2 counts that element's sites, in the structure's order."], "caution": "Some of these results are doubtful; see the notes after them.", "values": {"magnetic_order": "antiferromagnetic", "kind_of_order_is_decided_in_this_method": true, "net_moment_μB_per_formula_unit": 0.0, "site_moments_μB": {"Ru": [1.61, -1.61], "O2": [0.1, -0.1], "O1": [0.1, -0.1]}, "list_of_orders": [{"order": "the ground state's order (spins opposed in 2/3 of the Ru–Ru pairs at 6.03 Å, all at 6.07 Å and none at 6.10 Å)", "energy_meV_per_magnetic_atom": -33}, {"order": "spins opposed in 2/3 of the Ru–Ru pairs at 6.03 Å, half at 6.07 Å and all at 6.10 Å", "energy_meV_per_magnetic_atom": -33}, {"order": "spins opposed in 2/3 of the Ru–Ru pairs at 6.03 Å, half at 6.07 Å and none at 6.10 Å", "energy_meV_per_magnetic_atom": -27}, {"order": "spins opposed in 2/3 of the Ru–Ru pairs at 6.03 Å, none at 6.07 Å and all at 6.10 Å", "energy_meV_per_magnetic_atom": -25}, {"order": "parallel spins", "energy_meV_per_magnetic_atom": 0}]}, "structure": {"cell": {"a": 10.446, "b": 6.028, "c": 6.097, "beta": 125.24}, "sites": [["Ba", "4i", 0.2477, 0, 0.7443], ["La", "2a", 0, 0, 0], ["Ru", "2d", 0, 0.5, 0.5], ["O", "4i", 0.2738, 0, 0.2219], ["O", "8j", 0.0278, 0.2709, 0.3029]], "relaxed_in": "r²SCAN", "starting_structure": "a measured one from the Crystallography Open Database"}, "measured": ["The measured magnetic order is antiferromagnetic, in a type IIIa pattern, by neutron diffraction, at low temperature (quoted by Thompson et al., Physical Review B, 2016).", "The measured ordered moment of its Ru atoms is 1.96 ± 0.1 μB, by neutron diffraction (quoted by Thompson et al., Physical Review B, 2016).", "A real order can be non-collinear, or repeat over a longer distance than any of the few arrangements that are calculated.", "An ordered moment that is measured by neutrons includes the orbital part, and in an antiferromagnet is lowered by zero-point fluctuations of the spins, while a calculated one is the spin within a sphere."], "ground_state": {"method": "r²SCAN", "program": "dft", "energy_above_hull_meV_per_atom": 0}, "notes_on_the_results": {"notes": ["By their coarse meshes of k-points, the list's energies can be several meV off.", "The crystal's relaxation began in space group P-1 with 10 atoms in the primitive cell, and ended within 0.03 Å of the higher symmetry of space group C2/m.", "Spins are opposed in 2/3 of the Ru–Ru pairs at 6.03 Å and in all at 6.07 Å. The spins form alternating (100) layers, 4.3 Å apart.", "This is the lowest state found from seven collinear starts. The list's distances and energies, per Ru, are from rougher runs with fewer k-points, on the structure relaxed from parallel spins. With the two compared states relaxed and with the full k-points, this state lies 33 meV per Ru below parallel spins. The list leaves out further states, from −24 up.", "Without a U, the gap in r²SCAN of a compound with moments on an open d shell can be several times too narrow.", "The ground state leaves out spin–orbit coupling, which is strong on Ru, and can change or remove the moments, and with them the order and any gap."]}}